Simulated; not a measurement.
{"formula": "V3Mn2Co", "space_group": "P4/mmm", "property": "magnetic moments under pressure", "method": {"name": "r²SCAN, from cells of slightly less and more volume with the shape and atoms relaxed, at 0 K", "program": "dft", "known_error": "In our tests of r²SCAN on three strongly magnetic metals, the net moment's fall with pressure was within 12% of the measured one in two of them, but three times too small in YFe₂, and in 29 crystals whose d ln m/d ln V was 1 or more, another meta-GGA found no magnetic order in half, and typically differed by a factor of two in the rest."}, "notes": ["r²SCAN can give V, Cr or Mn moments that are too large, or that the real metal lacks, and may then make it far too soft. In one test, on ten metals in which a third or more of the atoms were of those elements and had at least 1 μB, three bulk moduli were 24 to 43% below the measured ones, and the rest within 18%.", "The remaining notes are on the crystal's structure and ground state.", "r²SCAN puts the magnetic metals Cr, Fe and Co too low in energy beside many of their compounds, so one that has been made can seem unstable, most of all where that element is among its competing phases.", "r²SCAN can give a metal moments that are too large, or that the real one lacks, and can choose the wrong order.", "r²SCAN's large moments on V made several metals' volumes over 5% too large in our tests."], "structure": {"cell": {"a": 2.946, "c": 8.693}, "sites": [["V", "1a", 0, 0, 0], ["V", "2g", 0, 0, 0.3382], ["Mn", "2h", 0.5, 0.5, 0.1687], ["Co", "1d", 0.5, 0.5, 0.5]], "relaxed_in": "r²SCAN", "starting_structure": "a calculated one from the Alexandria database"}, "values": {"log_moment_slope_with_log_volume": 3.8, "hydrostatic_bulk_modulus_GPa": 66.5}, "ground_state": {"method": "r²SCAN", "program": "dft", "energy_above_hull_meV_per_atom": 60, "magnetic_order": "ferrimagnetic"}, "notes_on_the_results": {"notes": ["With 2% less and more volume (steps of 0.02 in ln V), and the shape and atoms relaxed, in the same magnetic order, the pressure changes by +1.02 and −1.64 GPa, which is a bulk modulus of 66.5 GPa. Each 1% of volume changes a by 0.39% and c by 0.23%.", "The integral of the spin density's size, which is 1.90 μB per atom, changes by −9.06% when squeezed and by +6.16% when stretched, so d ln m/d ln V is 3.80. The net moment changes by +0.147 and −0.116 μB per formula unit."]}, "run_times": {"this_property": ["r²SCAN relaxation in a fixed cell, 5 runs (6 atoms, 1,152 k-points, spin-polarised): from 16 s (1 step) to 27 s (3 steps) on 16 vCPUs (Intel Xeon), summing to 1.9 min."]}}